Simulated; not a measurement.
{"formula": "Sr3Al2Sn3", "space_group": "Cmcm", "property": "orbital make-up of the electronic states", "method": {"name": "r²SCAN, with Löwdin's projections of the states", "program": "our DFT code", "known_error": "In our tests on 61 crystals, our DFT code and VASP agreed within 0.05 eV on a centre and 1 point on a share nine times in ten, but another choice of orbitals often changes a share by 10 to 60% of itself, and typically moves a centre by 0.1 eV, or by 0.3 for an early metal's d and 0.7 for a metal's p."}, "notes": ["Our DFT code projects the states on free atoms' orbitals, made orthogonal by Löwdin's method, and our own script averages over energy, so counts and shares are approximate.", "A shell's centre is the mean energy of the middle 80% of its filled states, over all its element's atoms, and its marks are the means around their 10% and 90% points. Its count includes its share of the bonds, so a formally empty shell has one too.", "Energies are from the Fermi level, and states are counted down to −17 eV. A shell may have gaps between its marks, so its centre is a mean and needn't be a level. Weight in a distant band can pull a mark far out, and the centre too.", "Densities of states are of both spins, and are converged to about 5%, except beside narrow peaks and in dips. Those at the Fermi level are averaged over about 0.1 eV, so beside a steep edge they take in its tail.", "The rest of the states lies in shells that aren't named, such as most elements' outer s, or in no orbital, as between the atoms. Most metals' empty p shells aren't projected on, so their neighbours' counts and shares take in part of that weight.", "The empty d shell of Sr is projected on for the shares, and not for the counts.", "The d shell of Sr is wide enough to take in part of the neighbours' states, so its weight at the Fermi level can be too high.", "These states are calculated without spin–orbit coupling, which would split Sn 5p."], "values": {"filled_shells": {"Al 3p": {"electrons_per_atom": 2.3, "centre_eV": -3.38, "lower_mark_eV": -7.9, "upper_mark_eV": -1.1}, "Sn 5s": {"electrons_per_atom": 1.5, "centre_eV": -7.36, "lower_mark_eV": -9.1, "upper_mark_eV": -3.1}, "Sn 5p": {"electrons_per_atom": 3.5, "centre_eV": -2.29, "lower_mark_eV": -4.9, "upper_mark_eV": -0.6}}, "states_at_the_fermi_level_per_eV_per_atom": 0.19, "mean_states_per_eV_per_atom_in_ranges_from_the_fermi_level": {"−1.5 to 0 eV": 0.39, "−0.3 to 0 eV": 0.33, "0 to 0.3 eV": 0.24, "0 to 1.5 eV": 0.51}, "shares_at_the_fermi_level_percent": {"Sr 4d": 37, "Sn 5p": 31, "Al 3p": 13, "Sn 5s": 4, "the rest": 16}, "states_at_the_fermi_level_per_eV_per_atom_of_its_element": {"Sr 4d": 0.19, "Al 3p": 0.099, "Sn 5s": 0.019, "Sn 5p": 0.16}}, "structure": {"cell": {"a": 4.772, "b": 12.452, "c": 16.004}, "sites": [["Sr", "4c", 0, 0.1559, 0.25], ["Sr", "8f", 0, 0.4316, 0.1074], ["Al", "8f", 0, 0.2629, 0.5996], ["Sn", "4c", 0, 0.8583, 0.25], ["Sn", "8f", 0, 0.1379, 0.0472]], "relaxed_in": "r²SCAN", "starting_structure": "a calculated one from the Alexandria database"}, "ground_state": {"method": "r²SCAN", "program": "our DFT code", "energy_above_hull_meV_per_atom": 43, "magnetic_order": "none"}, "notes_on_the_results": {"notes": ["Within 1.5 eV of the Fermi level the density of states, per eV and atom and averaged over about 0.1 eV, is highest (0.78) at the upper end of that range. Within 1.5 eV of the Fermi level it is lowest (0.17) at +0.05 eV."]}, "run_times": {"this_property": ["Our DFT code, r²SCAN single point with density of states, 2 runs (16 atoms, 192 k-points, 900-point k-mesh for the density of states): 57 to 65 s each on 16 vCPUs (AMD EPYC).", "Of these, the runs added for the analysis of the shells (methods run: r²SCAN) used 17 vCPU-minutes.", "Of these, the runs added for the analysis of the Fermi level (methods run: r²SCAN) used 15 vCPU-minutes.", "A calculation may also rest on runs that weren't added for it."]}}